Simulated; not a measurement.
{"formula": "Sr2InNbO6", "space_group": "Fm-3m", "property": "spin–orbit splittings at the band edges", "method": {"name": "r²SCAN with spin–orbit coupling", "program": "dft", "known_error": "In our tests on 11 semiconductors with no atom heavier than tellurium, r²SCAN's split-off energies were typically 5% under the measured ones (in Carrier and Wei, arXiv:cond-mat/0403409), while its gaps are usually too narrow, and its spin splittings have had only one test against measurement (Sakano et al., arXiv:1205.3005)."}, "notes": ["The bands, and so the gap, were made self-consistent with spin–orbit coupling, with no atom moved.", "The crystal has an inversion, which with time reversal keeps every level twofold, so no band's spins are split.", "The remaining notes are on the crystal's structure and ground state.", "In a wide-gap oxide of Ti, V, Nb, Ta, Mo or W, the gap in r²SCAN is typically 0 to 15% below the measured edge of absorption, by our tests."], "structure": {"cell": {"a": 8.175}, "sites": [["Sr", "8c", 0.25, 0.25, 0.25], ["In", "4a", 0, 0, 0], ["Nb", "4b", 0.5, 0.5, 0.5], ["O", "24e", 0.2589, 0, 0]], "relaxed_in": "r²SCAN", "starting_structure": "a calculated one from the Materials Project"}, "values": {"r²SCAN_gap_without_the_coupling_eV": 4.17, "r²SCAN_gap_with_the_coupling_eV": 4.15, "valence_top_at": "Γ", "conduction_bottom_at": "Γ", "valence_split_off_energy_eV": 0.018, "valence_spin_splitting_meV": 0, "valence_spin_splitting_coefficient_α_eV_Å": 0, "conduction_spin_splitting_meV": 0, "conduction_spin_splitting_coefficient_α_eV_Å": 0}, "ground_state": {"method": "r²SCAN", "program": "dft", "energy_above_hull_meV_per_atom": 39, "magnetic_order": "none"}, "notes_on_the_results": {"notes": ["Without the coupling, the valence edge at Γ is a threefold level. With it, the edge there is fourfold, counting spins, and a twofold level lies 18 meV lower, which is the split-off energy.", "Without the coupling, the conduction edge isn't a threefold level that lies clear of the other bands, so it gets no split-off energy.", "The remaining notes are on the crystal's structure and ground state.", "The crystal lies 39 meV per atom above another structure of this formula, a measured one (COD 1528928) in space group P2_1/c."]}, "run_times": {"this_property": ["r²SCAN+SOC single point with band energies (10 atoms, 4×4×4 k-mesh, with a search for the band edges over many further k-points): 4 s on 16 vCPUs (AMD EPYC)."]}}